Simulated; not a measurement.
{"step": "CNH2* → CNH* + H*", "face": "Ir(111)", "about": "Part of a network of reactions for the thermal atomic layer deposition of Ir on itself. The slab was cut from the crystal at rev-vdW-DF2's lattice (a = 3.859 Å), and is 11.1 Å thick, with its lowest 67% of atoms held. In rev-vdW-DF2's tests of this slab with Cl, CO and an adatom, a finer k-mesh than the energies' moved an energy of adsorption by up to 0.02 eV (1.0%), a wider cell (where the site was the same) by 0.05 eV (2.3%), and more held layers by 0.06 eV (2.9%), where the percentages are of those energies' mean size.", "method": "Plane-wave PAW DFT in our DFT code. rev-vdW-DF2 made the structures and vibrations, from starts that learned potentials proposed, and r²SCAN+rVV10, optB88-vdW and RPBE are single points on those structures. optB88-vdW is close kin to rev-vdW-DF2, so their agreement shows little, and RPBE has no dispersion, so it binds large fragments too weakly. A star marks what is adsorbed. Each fragment is alone in its cell on a clean face, where a film that grows is crowded and rough. Energies are electronic, with no zero-point energy unless they say so. The slab is Ir96, with its lowest 64 atoms held, in a cell of 1.03 nm² by 27.5 Å, with a dipole correction. Its k-mesh is 2×2 shifted for structures and 3×3 shifted for energies, which are extrapolated from a Gaussian smearing of 0.2 eV. Each energy had a search for lower electronic states. rev-vdW-DF2's also tested for a magnet, and the other methods have spin only where it found one. Wavenumbers are with the slab held still, so by the reduced mass the stretch of a bond to one of its atoms is too low, by up to about half where that atom is much the lighter. Reactants and products are each at their lowest found, and apart, from runs that aren't among those timed here. Atoms count as bonded within 1.22 times the sum of their covalent radii plus 0.1 Å, and hollows of different stacking aren't told apart.", "search": "The learned potential PET-MAD began 18 scans and 40 guesses with the bonds half made, and refined the lowest, which it also tried at 24 other places. Another learned potential climbed from 32 copies of the lowest tops. DFT tried 3 of the lowest paths, and a lower one may exist. Moves between sites and conformers are taken to be faster than the step. One calculator jumped between all these structures, which is the likely cause of any warning on its trajectory's energy.", "known_errors": ["Against 15 barriers of small molecules on Ru, Rh, Ir and NiAl, derived from measurements (three are those of functionals that match molecular beams, one of them RPBE), the mean absolute error was 0.41 eV (46% of the mean size) in rev-vdW-DF2, 0.50 (55%) in r²SCAN+rVV10, 0.35 (39%) in optB88-vdW and 0.16 (18%) in RPBE. On average rev-vdW-DF2 put the 7 from the gas 0.56 eV (77%) too low, the 5 splittings on the surface 0.29 eV (31%) too low and the 3 recombinations 0.28 eV (22%) too high. In rev-vdW-DF2, 29 differences between them of over 0.2 eV (0.87 on average) were 58% off, and 86% had the right sign. So rev-vdW-DF2 missed our pass mark (0.2 eV and 25%, with differences under 50% off and 85% right in sign). RPBE met it. Trends between faces are barely tested. No measured case had a halogen, a precursor or a large ligand, or was on Mo or a silicide.", "A random 162 steps were searched again on PET-MAD alone, about three times as hard and from another seed. In rev-vdW-DF2 its top was over 0.1 eV lower (about 14% of a typical barrier) in 24, and that much higher in 11. Only 10 of the lower ones were converged saddles that lead to the products, and those were at most 0.5 eV lower.", "As a test of the program alone, VASP made r²SCAN+rVV10 single points on the same structures for 1099 steps of smaller fragments without spin. Its barriers differed from our DFT code's by a mean 0.004 eV (0.6% of their mean size), and by at most 0.03."], "outcome": "The top is a saddle that was converged on DFT's forces, with a negative curvature along its mode. DFT relaxations from its two sides gave the structures before and after it. Those could stop at 0.05 eV/Å, so either may be a shelf and no true minimum.", "top_above_the_reactants_eV": {"rev-vdW-DF2": 1.38, "r²SCAN+rVV10": 1.39, "optB88-vdW": 1.45, "RPBE": 1.55, "range": "0.17 eV, 12% of their mean size (0.07 eV without RPBE)"}, "reaction_energy_eV": {"rev-vdW-DF2": 0.5, "r²SCAN+rVV10": 0.44, "optB88-vdW": 0.4, "RPBE": 0.36, "range": "0.14 eV, 33% of their mean size (0.10 eV without RPBE)", "signs": "agree"}, "rates": {"about": "By transition-state theory, at kT/h over the highest in free energy of the top and the two sides, with no tunnelling, diffusion or count of equivalent paths. Where two fragments meet, a constant is per site, and is to be multiplied by both coverages. The adsorbate's atoms vibrate harmonically on a rigid slab, with imaginary modes and those under 50 cm⁻¹ raised to that, which understates the entropy of what is loosely bound.", "°C": [200, 300, 400], "forward": {"rev-vdW-DF2_zero_point_change_to_the_top_eV": -0.18, "rev-vdW-DF2_prefactor_over_the_top_at_300_°C_per_s": "1.4e+12", "log10_rate_constant_per_s": {"rev-vdW-DF2": [-0.6, 1.6, 3.2], "r²SCAN+rVV10": [-0.7, 1.5, 3.1], "optB88-vdW": [-1.4, 1.0, 2.6], "RPBE": [-2.4, 0.1, 1.9], "range": [1.8, 1.5, 1.3], "range_without_RPBE": [0.8, 0.6, 0.6]}}, "backward": {"rev-vdW-DF2_zero_point_change_to_the_top_eV": -0.03, "rev-vdW-DF2_prefactor_over_the_top_at_300_°C_per_s": "1.1e+11", "log10_rate_constant_per_s": {"rev-vdW-DF2": [2.1, 3.6, 4.6], "r²SCAN+rVV10": [1.4, 3.0, 4.1], "optB88-vdW": [0.2, 2.1, 3.3], "RPBE": [-1.2, 0.8, 2.3], "range": [3.3, 2.8, 2.3], "range_without_RPBE": [1.9, 1.5, 1.3]}}}, "in_rev-vdW-DF2": {"apart": {"CNH2*": "C to 3 Ir", "CNH*": "C to 1 Ir", "H*": "H to 1 Ir"}, "along_the_path": {"before": {"eV_against_the_top_on_the_structures_mesh": -1.41, "parting_N2–H4_Å": 1.02, "bonded": "C to 3 Ir"}, "top": {"eV_against_the_top_on_the_structures_mesh": 0.0, "parting_N2–H4_Å": 1.42, "bonded": "C to 3 Ir; N to 1 Ir; H to 1 Ir"}, "after": {"eV_against_the_top_on_the_structures_mesh": -0.76, "parting_N2–H4_Å": 2.88, "bonded": "C to 3 Ir; N to 1 Ir; H to 1 Ir"}}, "at_the_top": {"bonds_to_the_slab_Å": {"C1–Ir(s)": [1.99, 2.01, 2.14], "N2–Ir(s)": [2.25], "H4–Ir(s)": [1.88]}, "own_bonds_Å": {"C1–N2": 1.35, "N2–H3": 1.03}, "bader_charge_e": -0.25, "bader_charges_e": {"C1": 0.13, "N2": -1.02, "H3": 0.41, "H4": 0.23}, "work_function_eV": {"clean": 5.75, "with_it": 5.26}, "d_band_centre_of_the_bonded_atoms_when_clean_eV": -2.13, "largest_move_of_a_slab_atom_Å": 0.14, "wavenumbers_cm-1": "1482i 223 276 381 460 525 630 774 1046 1152 1253 3331", "structure_Å": "C1 0.00 0.00 1.27; N2 -1.04 -0.20 2.11; H3 -1.02 -0.96 2.80; H4 -2.06 0.67 1.65; Ir(s) -1.45 -0.95 0.02; Ir(s) 1.37 -0.92 0.13; Ir(s) -0.02 1.57 0.04; Ir(s) -2.76 1.47 0.10"}}, "run_times": ["a search for a fragment's poses with the learned potential PET-MAD (100 atoms): 194 s on 16 vCPUs (AMD EPYC).", "a search for a step's saddles with the learned potential PET-MAD (100 atoms): 593 s on 16 vCPUs (AMD EPYC).", "rev-vdW-DF2 search for a saddle and its ends in our DFT code, with the learned potential PET-MAD choosing the steps (100 atoms): 1,934 s on 16 vCPUs (AMD EPYC).", "rev-vdW-DF2 relaxation of a slab in our DFT code (96 atoms): 58 s on 16 vCPUs (AMD EPYC).", "rev-vdW-DF2 single point on a slab in our DFT code, with a search for lower electronic states, 3 runs (96 to 100 atoms): 30 to 643 s each on 16 vCPUs (AMD EPYC).", "r²SCAN+rVV10 single point on a slab in our DFT code, with a search for lower electronic states, 2 runs (96 to 100 atoms): 206 to 286 s each on 16 vCPUs (AMD EPYC).", "optB88-vdW single point on a slab in our DFT code, with a search for lower electronic states, 2 runs (96 to 100 atoms): 52 to 133 s each on 16 vCPUs (AMD EPYC).", "RPBE single point on a slab in our DFT code, with a search for lower electronic states, 2 runs (96 to 100 atoms): 39 to 93 s each on 16 vCPUs (AMD EPYC).", "searches for saddles and their ends with a learned potential, and not DFT (100 atoms): 19 s on one shared H100.", "rev-vdW-DF2 force constants of an adsorbate by finite differences in our DFT code (100 atoms): 916 s on 16 vCPUs (AMD EPYC)."]}